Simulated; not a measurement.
{"formula": "Zr2AgC", "space_group": "R-3m", "property": "a calculation that gave no result", "of": {"calculation": "magnetocrystalline anisotropy", "settings": {"functional": "r2SCAN", "self-consistent": false}}, "method": {"name": "magnetocrystalline anisotropy, for the crystal as relaxed in r²SCAN", "program": "dft"}, "caution": "The crystal's structure or ground state is in some doubt; see the notes after the results.", "structure": {"cell": {"a": 3.319, "c": 21.893}, "sites": [["Zr", "6c", 0, 0, 0.2247], ["Ag", "3a", 0, 0, 0], ["C", "3b", 0, 0, 0.5]], "relaxed_in": "r²SCAN", "starting_structure": "a calculated one from the Alexandria database"}, "ground_state": {"method": "r²SCAN", "program": "dft", "energy_above_hull_meV_per_atom": 73, "magnetic_order": "ferromagnetic", "kind_of_order_is_decided_in_this_method": false}, "notes_on_the_results": {"notes": ["The anisotropy is not settled, since the spins' response to spin–orbit coupling could not be solved.", "The remaining notes are on the crystal's structure and ground state.", "Another structure of this formula, one from OQMD in space group Cmcm, lies 71 meV per atom below the crystal.", "The magnetic order is undecided, since a rougher run with opposed spins, which are slight within the atomic spheres, ended near or below parallel spins and wasn't followed up. DFT often gives a metal weak moments that the real one lacks, so this one's may not be real."]}, "run_times": {"this_calculation": ["r²SCAN single point with force-theorem magnetic anisotropy, stopped by an error (4 atoms, 675 k-points, spin-polarised): 10 s on 16 vCPUs (Intel Xeon)."]}}